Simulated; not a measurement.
{"formula": "BiAuOSe", "space_group": "P2_1", "property": "orbital make-up of the electronic states", "method": {"name": "r²SCAN, with Löwdin's projections of the states", "program": "our DFT code", "known_error": "In our tests on 61 crystals, our DFT code and VASP agreed within 0.05 eV on a centre and 1 point on a share nine times in ten, but another choice of orbitals often changes a share by 10 to 60% of itself, and typically moves a centre by 0.1 eV, or by 0.3 for an early metal's d and 0.7 for a metal's p."}, "notes": ["Our DFT code projects the states on free atoms' orbitals, made orthogonal by Löwdin's method, and our own script averages over energy, so counts and shares are approximate.", "A shell's centre is the mean energy of the middle 80% of its filled states, over all its element's atoms, and its marks are the means around their 10% and 90% points. Its count includes its share of the bonds, so a formally empty shell has one too.", "What a shell has below the lowest energy that is counted, as in the 2s bands of N, O and F, is left out, so its count can be short.", "Energies are from the valence-band top, and states are counted down to −12 eV, or −17 for Bi 6s. A shell may have gaps between its marks, so its centre is a mean and needn't be a level. Weight in a distant band can pull a mark far out, and the centre too.", "The shares of the highest filled and the lowest empty state are means over any states that are degenerate with them. Those within 0.3 eV can differ, since a flatter band nearby can outweigh that state.", "The rest of the states lies in shells that aren't named, such as most elements' outer s, or in no orbital, as between the atoms. Most metals' empty p shells aren't projected on, so their neighbours' counts and shares take in part of that weight.", "These states are calculated without spin–orbit coupling, which would split Au 5d, Bi 6p and Se 4p.", "The remaining notes are on the crystal's structure and ground state.", "Without spin–orbit coupling, the gap in r²SCAN of a compound of Pb, Bi or Po can be far wider than the real one, as it is in PbTe and Bi₂Te₃.", "With spin–orbit coupling a gap in r²SCAN is usually too narrow, so it needn't be nearer the real one than the gap without."], "values": {"filled_shells": {"Bi 6s": {"electrons_per_atom": 1.8, "centre_eV": -9.71, "lower_mark_eV": -11.4, "upper_mark_eV": -2.2}, "Bi 6p": {"electrons_per_atom": 1.6, "centre_eV": -4.28, "lower_mark_eV": -5.9, "upper_mark_eV": -1.5}, "Au 5d": {"electrons_per_atom": 9.6, "centre_eV": -3.23, "lower_mark_eV": -4.8, "upper_mark_eV": -1.5}, "O 2p": {"electrons_per_atom": 5.0, "centre_eV": -3.76, "lower_mark_eV": -6.8, "upper_mark_eV": -1.8}, "Se 4p": {"electrons_per_atom": 4.6, "centre_eV": -2.45, "lower_mark_eV": -5.5, "upper_mark_eV": -0.4}}, "shares_within_0.3_eV_of_the_valence_band_top_percent": {"Se 4p": 54, "Au 5d": 26, "O 2p": 5, "Bi 6p": 4, "Bi 6s": 2, "the rest": 10}, "shares_within_0.3_eV_of_the_conduction_band_bottom_percent": {"Bi 6p": 50, "Se 4p": 14, "Au 5d": 8, "O 2p": 3, "Bi 6s": 1, "the rest": 24}, "shares_of_the_highest_filled_state_percent": {"Se 4p": 40, "Au 5d": 35, "O 2p": 4, "Bi 6p": 3, "the rest": 18}, "shares_of_the_lowest_empty_state_percent": {"Bi 6p": 51, "Se 4p": 14, "Au 5d": 10, "O 2p": 1, "the rest": 24}}, "structure": {"cell": {"a": 5.781, "b": 5.786, "c": 10.839, "beta": 94.32}, "sites": [["Bi", "2a", -0.0299, 0, 0.1237], ["Bi", "2a", 0.486, 0.9988, 0.8953], ["Au", "2a", 0.1318, 0.4917, 0.4926], ["Au", "2a", 0.351, 0.2193, 0.3097], ["O", "2a", 0.2589, 0.2623, 0.9938], ["O", "2a", 0.2631, 0.7389, 0.9888], ["Se", "2a", 0.0273, 0.5031, 0.2693], ["Se", "2a", 0.3542, 0.4261, 0.6892]], "relaxed_in": "r²SCAN", "starting_structure": "a calculated one from the Open Quantum Materials Database"}, "ground_state": {"method": "r²SCAN", "program": "our DFT code", "energy_above_hull_meV_per_atom": 78, "magnetic_order": "none"}, "run_times": {"this_property": ["Our DFT code, r²SCAN single point with density of states (16 atoms, 75 k-points, 500-point k-mesh for the density of states): 1.8 min on 16 vCPUs (AMD EPYC)."]}}